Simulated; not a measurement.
{"formula": "SrMgSb2", "space_group": "P4/nmm", "property": "Bader charges", "method": {"name": "r²SCAN+rVV10, with Bader's analysis of the density", "program": "our DFT code", "known_error": "In our tests on over 100 crystals, our DFT code's and VASP's mean charges of an element differed by 0.01 e in the median, and by about 0.3 e at most, in perchlorates, where our DFT code's match a calculation with all the electrons."}, "notes": ["Sites are numbered by element in the order of the structure's list, and are given only where an element's atoms differ by 0.05 e or more.", "A Bader charge is not an oxidation state: in a salt it's usually smaller, and in an alloy it also counts how the atoms share the space.", "Our own script averages the atoms' charges, and gives any maximum of the density on a bond between two like atoms of a non-metal or metalloid to those atoms.", "Electrons between the atoms, as in an electride, count as an atom's unless the density has a maximum there.", "The values leave out spin–orbit coupling."], "caution": "The crystal's structure or ground state is in some doubt; see the notes after the results.", "structure": {"origin_choice": 2, "cell": {"a": 4.472, "c": 11.857}, "sites": [["Sr", "2c", 0.25, 0.25, 0.2803], ["Mg", "2a", 0.75, 0.25, 0], ["Sb", "2b", 0.75, 0.25, 0.5], ["Sb", "2c", 0.25, 0.25, 0.8486]], "relaxed_in": "r²SCAN+rVV10", "starting_structure": "a calculated one from the Alexandria database"}, "values": {"mean_charges_e": {"Sr": 1.41, "Mg": 1.54, "Sb": -1.48}, "charges_of_unlike_sites_e": {"Sb1": -0.66, "Sb2": -2.29}, "mean_basin_volumes_Å3": {"Sr": 20.8, "Mg": 7.2, "Sb": 45.3}}, "ground_state": {"method": "r²SCAN+rVV10", "program": "our DFT code", "energy_above_hull_meV_per_atom": 27, "magnetic_order": "none"}, "notes_on_the_results": {"notes": ["The remaining notes are on the crystal's structure and ground state.", "Another structure of this formula, one built by analogy in space group Pnma, lies 6 meV per atom below the crystal."]}, "run_times": {"this_property": ["Our DFT code, r²SCAN+rVV10 single point with Bader charges (8 atoms, 384 k-points): 37 s on 4 vCPUs (Intel Xeon)."]}}